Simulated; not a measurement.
{"material": "Sc₂Pt on InAlAs₂(001)", "family": "metallic compounds on III–V and II–VI semiconductors", "design": {"semiconductor": "InAlAs2", "face": "(001)", "contact": "Sc2Pt"}, "name": "Sc₂Pt on InAlAs₂(001)", "semiconductor": "InAlAs2", "semiconductor_face": "(001)", "contact": "Sc2Pt", "contact_structure": "relaxed from COD 2106085", "contact_space_group": "Pnma", "spin": "none, so any magnetic order is left out", "terminating_element": null, "segregated_element": null, "method": "Periodic cells of alternating semiconductor and contact, each with two interfaces and its own orientation of the contact, which takes the strain. The learned potential PET-MAD chose each cell's endings and arrangement. Our DFT code then relaxed all but the semiconductor's middle in r²SCAN (PAW, 480 eV). A barrier joins r²SCAN's Fermi level to the bulk's HSE06 band edges through the electrostatic potential in that middle, with spin–orbit coupling in the valence edge. It and the interface energy are means of the cell's two interfaces. The interface energy is against the bulk semiconductor and the strained contact, whose strain energy is the learned potential's, at the chemical potentials given, which are in the middle of any range that is left free, and against the pure element for any added atoms. That with no reservoir has each cell at the potentials that favour it least, of those that the two crystals allow with the difference between the two mixed elements held as given. A relaxation has settled once its forces are under 0.12 eV/Å and the next step promises under 0.03 eV, or once they are under 0.35 eV/Å and two steps have gained under 0.03 eV.", "check_against_measurements": {"summary": "This method failed its comparison with measurements on such contacts. Against 47 published barriers of cleanly laid contacts on III–V crystals, nearly all pure metals and two on an antimony-covered face, it was 0.30 eV off (root mean square), and 0.19 eV too low on average. The difference between two contacts on one crystal was 0.22 eV off, which is worse than the 0.17 eV of predicting none, though the difference between two semiconductors under one metal did beat that. These compounds, the ordered alloys and interface energies are unchecked. So these values are this method's, and aren't known to be a real contact's.", "properties": {}}, "notes": ["arsenic's chemical potential is against its layers as r²SCAN relaxed them, which lie much further apart than in grey arsenic", "every interface is clean and at 0 K; the search lets the outer 3 to 4 Å of each crystal mix, which for a reactive metal can take up most or all of the contact, as that may be only 11 Å thick", "the search is short and can miss the lowest arrangement, and the barriers have no image lowering or band bending", "the k-mesh is shifted to leave out the zone's centre, so states at a band's very edge aren't sampled; a negative barrier means that the Fermi level lies in the band, and its size is rough", "VASP supplied the band edges' small steps from the k-mesh to the true extrema, and the spin–orbit shift", "the two mixed elements' chemical potentials differ as the energies of formation of InAs and AlAs do, or as nearly as the contact allows", "InAlAs₂ is an ordered crystal, which stands for the alloy with equal parts"], "caution": "Some of these results are doubtful; see the notes after them.", "electron_barrier_eV": 0.32, "hole_barrier_eV": 1.04, "hse06_band_gap_eV": 1.36, "interface_energy_J_per_m2": -0.26, "interface_energy_with_no_reservoir_J_per_m2": 0.05, "values_are": "means over the cells", "cells_without_a_result": 0, "barrier_standard_error_eV": 0.17, "barrier_standard_error_is": "from these cells' scatter", "chemical_potentials_against_the_elements_eV": {"In": -0.37, "Al": -0.85, "As": -0.37, "Sc": -0.81, "Pt": -1.61}, "cells": [{"contact_face": "(110)", "contact_strains_percent": [4.0, 1.1], "area_angstrom2": 69.1, "formula": "Al15As37In16Pt14Sc28", "electron_barrier_eV": 0.49, "hole_barrier_eV": 0.87, "interface_energy_J_per_m2": -0.41, "rough_electron_barriers_at_the_semiconductors_upper_and_lower_faces_from_the_field_in_its_middle_eV": [0.4, 0.57], "depth_of_the_deepest_atom_whose_bonding_differs_from_the_bulks_angstrom": 4.4, "k_mesh": [4, 4, 1], "largest_force_eV_per_angstrom": 0.051, "relaxation_settled": true, "thickest_mixed_layer_angstrom": 5.3, "contact_atoms": 42, "contact_atoms_over_3.6_angstrom_from_the_semiconductors": 16, "structure_from_the_learned_potential": {"lattice_angstrom": [[8.311, 0.0, 0.0], [0.0, 8.311, 0.0], [-0.967, -4.237, 37.022]], "species": ["Sc", "Sc", "Pt", "Pt", "Sc", "As", "As", "Sc", "Pt", "Sc", "Sc", "As", "As", "Sc", "Sc", "As", "As", "In", "In", "Sc", "Pt", "As", "As", "As", "In", "In", "Al", "Al", "Al", "Al", "As", "As", "As", "As", "In", "In", "In", "In", "As", "As", "As", "As", "Al", "Al", "Al", "Al", "As", "As", "As", "As", "In", "In", "In", "In", "As", "As", "As", "As", "Al", "Al", "Al", "Al", "As", "As", "As", "As", "In", "In", "In", "In", "As", "As", "As", "As", "Al", "Al", "Al", "As", "Sc", "Sc", "As", "As", "As", "Pt", "Sc", "Sc", "Pt", "Sc", "Sc", "Sc", "Pt", "Pt", "Sc", "Sc", "Sc", "Pt", "Pt", "Sc", "Sc", "Sc", "Sc", "Pt", "Pt", "Sc", "Sc", "Sc", "Sc", "Pt", "Pt", "Sc"], "cartesian_positions_angstrom": [[2.199, 5.944, -16.539], [6.429, 1.438, -16.124], [6.418, 4.037, -15.624], [3.925, 2.055, -15.193], [7.361, 6.506, -15.067], [4.739, 7.683, -15.049], [1.413, 5.215, -14.089], [2.361, 8.343, -14.04], [8.225, 9.047, -14.41], [4.29, 4.8, -14.008], [-0.627, 3.421, -13.34], [3.772, 2.333, -12.678], [6.358, 5.568, -12.4], [5.436, 8.2, -12.415], [0.343, 6.619, -11.646], [8.015, 9.273, -11.973], [3.04, 7.048, -11.651], [2.118, 4.192, -11.461], [6.31, 1.544, -9.786], [2.139, 1.297, -10.656], [4.301, 8.086, -9.709], [0.14, 6.284, -8.776], [3.904, 2.324, -8.86], [0.286, 2.047, -8.663], [5.784, 5.799, -9.592], [2.811, 6.19, -8.558], [0.047, 0.016, -7.277], [0.03, 4.156, -7.361], [4.202, 8.609, -7.277], [4.139, 4.149, -7.253], [6.258, 0.017, -5.928], [6.254, 4.169, -5.97], [2.132, -0.012, -5.916], [2.052, 4.138, -5.886], [6.233, 6.233, -4.298], [6.233, 2.078, -4.298], [2.078, 6.233, -4.298], [2.078, 2.078, -4.298], [0.0, 6.233, -2.695], [0.0, 2.078, -2.695], [4.156, 6.233, -2.695], [4.156, 2.078, -2.695], [0.0, 0.0, -1.348], [0.0, 4.156, -1.348], [4.156, 8.311, -1.348], [4.156, 4.156, -1.348], [6.233, 0.0, 0.0], [6.233, 4.156, 0.0], [2.078, 0.0, 0.0], [2.078, 4.156, 0.0], [6.233, 6.233, 1.603], [6.233, 2.078, 1.603], [2.078, 6.233, 1.603], [2.078, 2.078, 1.603], [0.0, 6.233, 3.206], [0.0, 2.078, 3.206], [4.156, 6.233, 3.206], [4.156, 2.078, 3.206], [0.0, 0.0, 4.554], [0.0, 4.156, 4.554], [4.156, 8.311, 4.554], [4.156, 4.156, 4.554], [6.216, -0.029, 5.919], [6.223, 4.168, 5.932], [2.095, -0.03, 5.908], [2.086, 4.171, 5.886], [2.121, 2.086, 7.441], [6.151, 2.06, 7.496], [2.096, 6.207, 7.53], [6.224, 6.234, 7.573], [0.01, 1.961, 8.955], [0.038, 6.455, 9.145], [4.099, 2.035, 9.181], [4.136, 6.142, 9.214], [8.291, 4.18, 9.904], [4.05, 8.246, 10.539], [4.232, 4.07, 10.616], [6.318, 8.32, 11.599], [0.052, 1.753, 11.578], [0.011, 6.505, 11.896], [6.57, 4.096, 11.859], [1.595, 4.036, 11.966], [2.26, 8.168, 12.346], [4.037, 4.038, 13.111], [5.453, 6.414, 13.262], [5.358, 1.721, 13.587], [7.675, 0.663, 13.914], [2.176, 5.756, 14.053], [2.277, 2.153, 14.013], [7.881, 3.64, 14.444], [7.714, 6.226, 14.887], [3.515, 8.067, 14.849], [0.856, 0.052, 15.887], [5.866, 7.815, 16.065], [4.928, 4.466, 15.73], [6.312, 2.212, 16.325], [2.13, 3.841, 16.192], [2.904, 6.423, 16.986], [3.582, 1.592, 17.167], [7.943, 5.686, 17.674], [0.338, 2.554, 17.669], [0.893, 8.003, 18.569], [5.22, 6.242, 18.268], [5.746, 3.47, 18.613], [6.536, 0.345, 19.038], [2.494, 4.482, 19.513], [3.338, 7.707, 19.721], [4.04, 1.978, 19.962], [8.084, 3.92, 20.025], [0.396, 6.67, 20.992]]}, "structure_relaxed_in_r2scan": {"lattice_angstrom": [[8.311, 0.0, 0.0], [0.0, 8.311, 0.0], [-0.912, -4.163, 37.055]], "species": ["Sc", "Sc", "Pt", "Pt", "Sc", "As", "As", "Sc", "Pt", "Sc", "Sc", "As", "As", "Sc", "Sc", "As", "As", "In", "In", "Sc", "Pt", "As", "As", "As", "In", "In", "Al", "Al", "Al", "Al", "As", "As", "As", "As", "In", "In", "In", "In", "As", "As", "As", "As", "Al", "Al", "Al", "Al", "As", "As", "As", "As", "In", "In", "In", "In", "As", "As", "As", "As", "Al", "Al", "Al", "Al", "As", "As", "As", "As", "In", "In", "In", "In", "As", "As", "As", "As", "Al", "Al", "Al", "As", "Sc", "Sc", "As", "As", "As", "Pt", "Sc", "Sc", "Pt", "Sc", "Sc", "Sc", "Pt", "Pt", "Sc", "Sc", "Sc", "Pt", "Pt", "Sc", "Sc", "Sc", "Sc", "Pt", "Pt", "Sc", "Sc", "Sc", "Sc", "Pt", "Pt", "Sc"], "cartesian_positions_angstrom": [[2.159, 5.853, -16.6], [6.43, 1.406, -16.138], [6.388, 3.996, -15.541], [3.896, 2.013, -15.218], [7.384, 6.474, -15.093], [4.795, 7.648, -15.076], [1.47, 5.335, -14.079], [2.373, 8.242, -14.097], [8.264, 9.026, -14.442], [4.274, 4.791, -13.965], [-0.457, 3.435, -13.361], [3.816, 2.322, -12.689], [6.42, 5.541, -12.456], [5.437, 8.201, -12.48], [0.365, 6.625, -11.637], [8.032, 9.304, -12.01], [3.074, 6.994, -11.693], [2.175, 4.182, -11.353], [6.344, 1.405, -9.744], [2.204, 1.235, -10.64], [4.33, 8.028, -9.777], [0.182, 6.25, -8.772], [3.968, 2.443, -8.932], [0.314, 2.035, -8.667], [5.806, 5.726, -9.597], [2.871, 6.257, -8.448], [0.048, 0.002, -7.272], [0.01, 4.142, -7.359], [4.178, 8.65, -7.383], [4.068, 4.164, -7.226], [6.226, 0.024, -5.945], [6.22, 4.172, -5.964], [2.143, 0.007, -5.911], [2.008, 4.13, -5.844], [6.233, 6.233, -4.298], [6.233, 2.078, -4.298], [2.078, 6.233, -4.298], [2.078, 2.078, -4.298], [0.0, 6.233, -2.695], [0.0, 2.078, -2.695], [4.156, 6.233, -2.695], [4.156, 2.078, -2.695], [0.0, 0.0, -1.348], [0.0, 4.156, -1.348], [4.156, 8.311, -1.348], [4.156, 4.156, -1.348], [6.233, 0.0, 0.0], [6.233, 4.156, 0.0], [2.078, 0.0, 0.0], [2.078, 4.156, 0.0], [6.233, 6.233, 1.603], [6.233, 2.078, 1.603], [2.078, 6.233, 1.603], [2.078, 2.078, 1.603], [0.0, 6.233, 3.206], [0.0, 2.078, 3.206], [4.156, 6.233, 3.206], [4.156, 2.078, 3.206], [0.0, 0.0, 4.554], [0.0, 4.156, 4.554], [4.156, 8.311, 4.554], [4.156, 4.156, 4.554], [6.218, -0.023, 5.918], [6.221, 4.172, 5.931], [2.088, -0.024, 5.917], [2.084, 4.17, 5.884], [2.097, 2.096, 7.457], [6.141, 2.066, 7.497], [2.082, 6.202, 7.529], [6.229, 6.239, 7.575], [-0.017, 1.972, 8.965], [0.03, 6.449, 9.147], [4.088, 2.05, 9.183], [4.128, 6.159, 9.193], [8.283, 4.184, 9.941], [4.036, 8.257, 10.545], [4.246, 4.093, 10.587], [6.3, 8.322, 11.561], [0.097, 1.7, 11.595], [0.0, 6.554, 11.926], [6.554, 4.112, 11.947], [1.555, 4.049, 12.025], [2.261, 8.197, 12.32], [4.024, 4.088, 13.04], [5.453, 6.479, 13.307], [5.425, 1.795, 13.588], [7.642, 0.582, 13.91], [2.17, 5.807, 14.089], [2.33, 2.16, 14.017], [7.945, 3.612, 14.545], [7.734, 6.222, 14.903], [3.504, 8.078, 14.865], [0.896, 0.077, 15.844], [5.88, 7.805, 16.087], [4.92, 4.443, 15.683], [6.284, 2.21, 16.309], [2.129, 3.836, 16.2], [2.965, 6.457, 16.999], [3.58, 1.587, 17.18], [7.986, 5.688, 17.652], [0.317, 2.507, 17.681], [0.946, 8.005, 18.533], [5.253, 6.211, 18.28], [5.749, 3.446, 18.599], [6.536, 0.283, 19.102], [2.585, 4.462, 19.497], [3.393, 7.706, 19.723], [4.054, 1.962, 19.991], [8.117, 3.928, 20.004], [0.477, 6.555, 20.9]]}}, {"contact_face": "(010)", "contact_strains_percent": [1.1, -5.7], "area_angstrom2": 103.6, "formula": "Al24As53In23Pt27Sc57", "electron_barrier_eV": 0.15, "hole_barrier_eV": 1.21, "interface_energy_J_per_m2": -0.11, "rough_electron_barriers_at_the_semiconductors_upper_and_lower_faces_from_the_field_in_its_middle_eV": [0.07, 0.23], "k_mesh": [4, 2, 1], "largest_force_eV_per_angstrom": 0.069, "relaxation_settled": true, "thickest_mixed_layer_angstrom": 4.0, "contact_atoms": 84, "contact_atoms_over_3.6_angstrom_from_the_semiconductors": 44, "structure_from_the_learned_potential": {"lattice_angstrom": [[8.311, 0.0, 0.0], [0.0, 12.467, 0.0], [2.507, -1.345, 40.405]], "species": ["Pt", "Pt", "Pt", "Pt", "Sc", "Sc", "Sc", "Sc", "Sc", "Sc", "Sc", "Sc", "As", "Pt", "As", "Sc", "Pt", "Pt", "As", "Sc", "Sc", "Sc", "As", "As", "Sc", "As", "Sc", "Sc", "In", "In", "Sc", "Sc", "In", "In", "As", "As", "As", "As", "As", "As", "In", "Al", "Al", "Al", "Al", "Al", "Al", "As", "As", "As", "As", "As", "As", "In", "In", "In", "In", "In", "In", "As", "As", "As", "As", "As", "As", "Al", "Al", "Al", "Al", "Al", "Al", "As", "As", "As", "As", "As", "As", "In", "In", "In", "In", "In", "In", "As", "As", "As", "As", "As", "As", "Al", "Al", "Al", "Al", "Al", "Al", "As", "As", "As", "As", "As", "As", "In", "In", "In", "In", "In", "In", "As", "As", "As", "As", "As", "As", "Al", "Sc", "Al", "Al", "Al", "Al", "Sc", "As", "As", "As", "As", "As", "Sc", "Sc", "Pt", "Sc", "Sc", "Al", "Sc", "Sc", "Pt", "Pt", "Pt", "Sc", "Sc", "Pt", "Sc", "Pt", "Sc", "Pt", "Sc", "Sc", "Sc", "Pt", "Sc", "Pt", "Pt", "Sc", "Sc", "Sc", "Sc", "Pt", "Pt", "Sc", "Sc", "Sc", "Sc", "Sc", "Sc", "Sc", "Sc", "Pt", "Pt", "Pt", "Pt", "Sc", "Sc", "Sc", "Sc", "Pt", "Pt", "Sc", "Sc", "Sc", "Sc", "Pt", "Pt", "Sc", "Sc", "Sc", "Sc"], "cartesian_positions_angstrom": [[4.303, 8.895, -16.019], [1.476, 6.777, -15.939], [4.109, 3.424, -15.751], [1.43, 12.18, -15.845], [6.135, 1.633, -15.654], [7.312, 11.013, -15.788], [7.02, 7.937, -15.635], [4.446, 6.167, -15.404], [4.09, 11.654, -15.583], [7.767, 4.825, -15.34], [1.697, 9.394, -15.279], [1.671, 2.24, -14.99], [2.257, 4.876, -14.262], [4.031, 1.301, -13.905], [7.567, 2.603, -13.8], [4.899, 9.225, -13.519], [6.474, 6.356, -13.42], [7.824, 9.403, -13.408], [5.913, 11.866, -13.409], [0.993, 7.107, -13.251], [5.31, 3.789, -13.2], [0.802, 11.835, -13.226], [2.327, 9.484, -12.394], [2.021, 1.572, -12.205], [0.648, 4.008, -12.238], [6.464, 8.292, -11.522], [4.284, 0.584, -11.278], [6.685, 10.921, -10.908], [6.731, 2.034, -10.65], [6.457, 5.486, -10.63], [4.033, 8.383, -10.392], [0.546, 8.373, -10.394], [2.127, 5.823, -10.377], [2.234, 2.924, -9.847], [4.592, 11.14, -9.4], [8.174, 10.438, -8.622], [4.494, 2.205, -8.755], [4.345, 6.142, -8.822], [8.281, 6.257, -8.675], [8.399, 2.158, -8.559], [2.417, 9.869, -8.624], [0.093, 0.068, -7.234], [8.354, 4.221, -7.219], [8.071, 8.297, -7.225], [4.324, 0.146, -7.39], [4.274, 4.175, -7.295], [3.964, 8.059, -7.256], [6.31, 0.009, -5.916], [6.288, 4.18, -5.885], [6.021, 8.316, -5.915], [2.221, -0.026, -5.987], [2.163, 4.173, -5.941], [1.896, 8.281, -5.9], [6.233, 10.389, -4.298], [6.233, 2.078, -4.298], [6.233, 6.233, -4.298], [2.078, 10.389, -4.298], [2.078, 2.078, -4.298], [2.078, 6.233, -4.298], [0.0, 10.389, -2.695], [0.0, 2.078, -2.695], [0.0, 6.233, -2.695], [4.156, 10.389, -2.695], [4.156, 2.078, -2.695], [4.156, 6.233, -2.695], [0.0, 0.0, -1.348], [8.311, 4.156, -1.348], [8.311, 8.311, -1.348], [4.156, 0.0, -1.348], [4.156, 4.156, -1.348], [4.156, 8.311, -1.348], [6.233, 0.0, 0.0], [6.233, 4.156, 0.0], [6.233, 8.311, 0.0], [2.078, 0.0, 0.0], [2.078, 4.156, 0.0], [2.078, 8.311, 0.0], [6.233, 10.389, 1.603], [6.233, 2.078, 1.603], [6.233, 6.233, 1.603], [2.078, 10.389, 1.603], [2.078, 2.078, 1.603], [2.078, 6.233, 1.603], [0.0, 10.389, 3.206], [0.0, 2.078, 3.206], [0.0, 6.233, 3.206], [4.156, 10.389, 3.206], [4.156, 2.078, 3.206], [4.156, 6.233, 3.206], [0.0, 0.0, 4.554], [8.311, 4.156, 4.554], [8.311, 8.311, 4.554], [4.156, 0.0, 4.554], [4.156, 4.156, 4.554], [4.156, 8.311, 4.554], [6.232, -0.005, 5.911], [6.242, 4.137, 5.879], [6.222, 8.291, 5.935], [2.078, 0.03, 5.922], [2.072, 4.075, 5.939], [2.084, 8.368, 5.948], [2.088, 6.211, 7.402], [6.368, 2.093, 7.477], [6.213, 6.176, 7.471], [6.099, 10.384, 7.494], [2.108, 2.018, 7.63], [2.086, 10.484, 7.562], [8.331, 6.108, 8.988], [4.132, 6.242, 9.029], [4.324, 2.05, 9.172], [8.241, 10.469, 9.136], [4.124, 10.684, 9.36], [-0.017, 1.804, 9.386], [8.187, 8.238, 10.172], [6.329, -0.106, 10.196], [4.06, 8.378, 10.267], [4.229, 4.188, 10.393], [0.04, 4.094, 10.4], [0.689, 11.995, 11.157], [3.355, 0.469, 11.152], [1.958, 8.01, 11.491], [6.158, 8.342, 11.572], [2.101, 3.71, 11.857], [6.319, 4.312, 11.858], [5.51, 0.5, 12.753], [4.934, 10.259, 13.091], [8.184, 9.117, 13.16], [7.733, 11.765, 13.356], [7.763, 2.195, 12.983], [2.502, 6.1, 13.248], [2.023, 11.412, 13.36], [4.434, 3.188, 13.401], [6.043, 6.559, 13.546], [2.104, 1.534, 13.384], [8.352, 5.072, 13.509], [2.632, 8.964, 13.71], [3.951, 0.709, 15.248], [1.722, 3.516, 15.325], [4.028, 5.064, 15.354], [6.546, 10.897, 15.689], [6.769, 8.271, 15.637], [3.97, 7.782, 15.66], [3.85, 10.625, 15.783], [0.721, 0.467, 15.589], [0.541, 6.705, 15.646], [6.779, 4.277, 15.484], [6.565, 1.654, 15.564], [1.318, 9.813, 15.841], [2.412, 8.265, 17.93], [2.36, 1.899, 17.696], [5.658, 0.22, 18.093], [5.896, 6.44, 17.716], [4.796, 9.578, 18.165], [4.633, 3.24, 17.426], [8.071, 11.463, 17.977], [8.105, 4.959, 17.824], [2.517, 11.778, 18.003], [2.552, 5.568, 17.674], [8.001, 8.814, 18.024], [7.906, 2.305, 17.791], [0.536, 6.545, 19.948], [0.638, 0.405, 20.346], [6.786, 10.664, 20.288], [6.489, 4.34, 20.115], [4.02, 11.348, 20.262], [3.812, 4.646, 19.923], [6.483, 7.967, 20.102], [6.671, 1.737, 20.26], [3.804, 7.272, 20.035], [3.906, 1.652, 20.234], [1.819, 9.727, 20.398], [1.43, 3.474, 19.853], [2.536, 7.956, 22.436], [2.417, 2.239, 22.456], [5.956, 0.25, 22.582], [5.485, 6.417, 22.379], [4.708, 9.544, 22.265], [4.852, 3.262, 22.964], [8.213, 11.143, 22.563], [7.995, 5.438, 22.376], [2.643, 12.072, 22.575], [2.406, 5.177, 22.262], [8.07, 8.443, 22.329], [8.086, 2.769, 22.527]]}, "structure_relaxed_in_r2scan": {"lattice_angstrom": [[8.311, 0.0, 0.0], [0.0, 12.467, 0.0], [2.498, -1.267, 40.421]], "species": ["Pt", "Pt", "Pt", "Pt", "Sc", "Sc", "Sc", "Sc", "Sc", "Sc", "Sc", "Sc", "As", "Pt", "As", "Sc", "Pt", "Pt", "As", "Sc", "Sc", "Sc", "As", "As", "Sc", "As", "Sc", "Sc", "In", "In", "Sc", "Sc", "In", "In", "As", "As", "As", "As", "As", "As", "In", "Al", "Al", "Al", "Al", "Al", "Al", "As", "As", "As", "As", "As", "As", "In", "In", "In", "In", "In", "In", "As", "As", "As", "As", "As", "As", "Al", "Al", "Al", "Al", "Al", "Al", "As", "As", "As", "As", "As", "As", "In", "In", "In", "In", "In", "In", "As", "As", "As", "As", "As", "As", "Al", "Al", "Al", "Al", "Al", "Al", "As", "As", "As", "As", "As", "As", "In", "In", "In", "In", "In", "In", "As", "As", "As", "As", "As", "As", "Al", "Sc", "Al", "Al", "Al", "Al", "Sc", "As", "As", "As", "As", "As", "Sc", "Sc", "Pt", "Sc", "Sc", "Al", "Sc", "Sc", "Pt", "Pt", "Pt", "Sc", "Sc", "Pt", "Sc", "Pt", "Sc", "Pt", "Sc", "Sc", "Sc", "Pt", "Sc", "Pt", "Pt", "Sc", "Sc", "Sc", "Sc", "Pt", "Pt", "Sc", "Sc", "Sc", "Sc", "Sc", "Sc", "Sc", "Sc", "Pt", "Pt", "Pt", "Pt", "Sc", "Sc", "Sc", "Sc", "Pt", "Pt", "Sc", "Sc", "Sc", "Sc", "Pt", "Pt", "Sc", "Sc", "Sc", "Sc"], "cartesian_positions_angstrom": [[4.3, 8.848, -15.984], [1.367, 6.822, -15.964], [4.146, 3.473, -15.76], [1.509, 12.198, -15.838], [6.135, 1.654, -15.682], [7.372, 11.023, -15.816], [7.068, 7.935, -15.601], [4.504, 6.173, -15.365], [4.142, 11.619, -15.619], [7.704, 4.801, -15.332], [1.743, 9.45, -15.213], [1.727, 2.27, -15.004], [2.246, 4.913, -14.336], [4.045, 1.316, -13.955], [7.628, 2.537, -13.821], [4.945, 9.216, -13.492], [6.578, 6.329, -13.337], [7.859, 9.4, -13.356], [5.938, 11.821, -13.425], [1.065, 7.141, -13.246], [5.398, 3.741, -13.18], [0.62, 11.956, -13.27], [2.336, 9.495, -12.388], [2.049, 1.581, -12.19], [0.665, 4.017, -12.288], [6.454, 8.333, -11.463], [4.321, 0.576, -11.349], [6.688, 10.958, -10.877], [6.732, 2.038, -10.628], [6.492, 5.457, -10.639], [4.043, 8.467, -10.331], [0.554, 8.387, -10.405], [2.15, 5.828, -10.337], [2.209, 2.92, -9.842], [4.58, 11.154, -9.421], [8.146, 10.449, -8.594], [4.479, 2.216, -8.744], [4.371, 6.17, -8.797], [8.273, 6.271, -8.649], [8.378, 2.143, -8.535], [2.389, 9.914, -8.67], [0.09, 0.06, -7.214], [8.356, 4.22, -7.219], [8.084, 8.302, -7.201], [4.313, 0.157, -7.421], [4.264, 4.198, -7.311], [3.949, 8.121, -7.275], [6.29, 0.005, -5.91], [6.279, 4.179, -5.879], [6.02, 8.32, -5.896], [2.225, -0.015, -5.964], [2.166, 4.175, -5.927], [1.897, 8.274, -5.864], [6.233, 10.389, -4.298], [6.233, 2.078, -4.298], [6.233, 6.233, -4.298], [2.078, 10.389, -4.298], [2.078, 2.078, -4.298], [2.078, 6.233, -4.298], [0.0, 10.389, -2.695], [0.0, 2.078, -2.695], [0.0, 6.233, -2.695], [4.156, 10.389, -2.695], [4.156, 2.078, -2.695], [4.156, 6.233, -2.695], [0.0, 0.0, -1.348], [8.311, 4.156, -1.348], [8.311, 8.311, -1.348], [4.156, 0.0, -1.348], [4.156, 4.156, -1.348], [4.156, 8.311, -1.348], [6.233, 0.0, 0.0], [6.233, 4.156, 0.0], [6.233, 8.311, 0.0], [2.078, 0.0, 0.0], [2.078, 4.156, 0.0], [2.078, 8.311, 0.0], [6.233, 10.389, 1.603], [6.233, 2.078, 1.603], [6.233, 6.233, 1.603], [2.078, 10.389, 1.603], [2.078, 2.078, 1.603], [2.078, 6.233, 1.603], [0.0, 10.389, 3.206], [0.0, 2.078, 3.206], [0.0, 6.233, 3.206], [4.156, 10.389, 3.206], [4.156, 2.078, 3.206], [4.156, 6.233, 3.206], [0.0, 0.0, 4.554], [8.311, 4.156, 4.554], [8.311, 8.311, 4.554], [4.156, 0.0, 4.554], [4.156, 4.156, 4.554], [4.156, 8.311, 4.554], [6.229, -0.009, 5.891], [6.239, 4.123, 5.867], [6.221, 8.297, 5.912], [2.078, 0.049, 5.902], [2.073, 4.061, 5.93], [2.085, 8.363, 5.926], [2.092, 6.204, 7.403], [6.332, 2.076, 7.486], [6.218, 6.174, 7.458], [6.134, 10.379, 7.499], [2.078, 2.012, 7.663], [2.13, 10.487, 7.532], [8.328, 6.124, 8.984], [4.139, 6.241, 9.019], [4.297, 2.034, 9.157], [8.293, 10.468, 9.073], [4.132, 10.672, 9.309], [-0.057, 1.835, 9.332], [8.225, 8.27, 10.16], [6.461, -0.251, 10.321], [4.055, 8.388, 10.257], [4.194, 4.178, 10.356], [0.01, 4.1, 10.389], [0.82, 11.947, 11.196], [3.418, 0.453, 11.209], [1.978, 7.967, 11.478], [6.176, 8.412, 11.515], [2.079, 3.722, 11.861], [6.286, 4.347, 11.841], [5.562, 0.509, 12.808], [4.988, 10.221, 13.197], [8.18, 9.119, 13.173], [7.823, 11.802, 13.324], [7.785, 2.243, 13.027], [2.504, 6.112, 13.296], [2.105, 11.407, 13.466], [4.402, 3.202, 13.391], [5.988, 6.62, 13.53], [2.076, 1.505, 13.348], [8.323, 5.097, 13.51], [2.651, 8.954, 13.695], [3.96, 0.705, 15.272], [1.744, 3.564, 15.365], [4.054, 5.074, 15.356], [6.594, 10.982, 15.71], [6.747, 8.336, 15.624], [3.95, 7.785, 15.686], [3.861, 10.61, 15.793], [0.788, 0.523, 15.614], [0.49, 6.734, 15.667], [6.779, 4.249, 15.452], [6.58, 1.601, 15.521], [1.299, 9.8, 15.835], [2.411, 8.321, 17.971], [2.371, 1.868, 17.606], [5.621, 0.174, 18.116], [5.952, 6.422, 17.698], [4.824, 9.56, 18.18], [4.634, 3.237, 17.404], [8.054, 11.484, 18.008], [8.124, 4.904, 17.778], [2.501, 11.74, 18.027], [2.563, 5.601, 17.705], [8.014, 8.849, 18.076], [7.85, 2.262, 17.775], [0.517, 6.529, 19.94], [0.633, 0.424, 20.39], [6.836, 10.644, 20.321], [6.466, 4.352, 20.109], [4.08, 11.411, 20.295], [3.792, 4.566, 19.957], [6.487, 7.914, 20.114], [6.653, 1.716, 20.286], [3.8, 7.205, 20.019], [3.885, 1.682, 20.21], [1.921, 9.731, 20.471], [1.388, 3.471, 19.809], [2.632, 7.904, 22.522], [2.346, 2.323, 22.371], [5.98, 0.252, 22.62], [5.408, 6.491, 22.41], [4.723, 9.586, 22.312], [4.808, 3.313, 22.975], [8.28, 11.149, 22.618], [7.937, 5.51, 22.384], [2.695, 12.174, 22.621], [2.322, 5.175, 22.24], [8.082, 8.437, 22.367], [8.031, 2.838, 22.515]]}}], "notes_on_the_results": {"notes": ["in cells 1 and 2 the two interfaces together are rich in the semiconductor's anions, as the search could choose among a face's endings and add atoms; a real contact with fewer to draw on could have another barrier", "at electron barriers under 0.08 eV the Fermi level is inside r²SCAN's own conduction band, whose electrons may hold the barrier up", "in all of its cells the two crystals have mixed, so the interface isn't abrupt: the barrier there is that of the mixed layer found, and not of the contact's own crystal and face, and the interface energy includes the heat of that reaction, as far as this thin cell and short search let it go", "the search could add or remove atoms at the chemical potentials given, as if from a reservoir, and the interface energy includes what that gained; had the two crystals been their only source, with pure elements left over or the alloy's proportions shifted, the same cells would give 0.05 J/m², or less if those elements reacted in turn", "along (001) this ordered alloy is a stack of pure planes, and the search tried only three of each face's four endings, so which parent compound's layer meets the contact, and a surplus of up to a plane, may come from that limit or from only a slight preference"]}, "run_times": ["structure search with the learned potential PET-MAD, 2 runs (110 to 184 atoms): 440 to 997 s each on 16 vCPUs (AMD EPYC, Intel Xeon).", "r²SCAN relaxation in our DFT code (110 atoms): 198 s on 16 vCPUs (AMD EPYC).", "r²SCAN single point in our DFT code (110 atoms): 488 s on 16 vCPUs (AMD EPYC).", "r²SCAN relaxation in our DFT code (184 atoms): 212 s on 60 vCPUs (Intel Xeon).", "r²SCAN single point in our DFT code (184 atoms): 173 s on 60 vCPUs (Intel Xeon)."]}